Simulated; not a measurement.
{"material": "I-42d CuAlS₂(110) on Pnma GeSe(001)", "family": "junctions of semiconductors and insulators", "design": {"substrate": "GeSe", "film": "CuAlS2", "fit": 1}, "method": "One abrupt interface between two stoichiometric slabs in vacuum, at 0 K, with the film strained to the substrate. Indices are on the axes of each space group's standard setting. Each crystal was relaxed beforehand in r²SCAN+rVV10 in VASP. The learned potential PET-MAD ranked its faces and endings, and with D3 chose the arrangement, and but for magnetic metals and some other magnets set the film's thinning and inner displacements and each slab's far face, which DFT holds as they are. r²SCAN+rVV10 in our DFT code (PAW, 480 eV, dipole correction) relaxed up to 6 Å on each side of the interface, and the same atoms of each slab alone, for up to three pairs of endings. The values are those of the pair with the highest work of separation less the cost of its two cuts, which is the potential's less what the bare slabs gain in DFT. Band edges are those of the unstrained bulk crystals in HSE06, plus any spin–orbit shift from r²SCAN in VASP, lined up by the atoms' potentials in each slab's middle, and followed to the interface along any field there.", "check_against_measurements": {"summary": "The valence offsets were compared with published measurements on 103 pairs, whatever face was measured, and the conduction offsets on 40, many of them derived from measured gaps. They were 0.91 and 0.93 eV off (root mean square). Half of the valence offsets were within 0.38 eV, but 19 missed by over 1 eV, and the worst by 3.9 eV. Sorted afterwards, those with a face that is said to be made neutral by a partly filled plane, or with a warning of a field, did no better than predicting no change, and those with a gap of over 6 eV were about 1.2 eV off. The work and the dipole are unchecked. About a fifth of the library was added after this comparison: most of its magnets, ordered alloys and semimetals, every crystal of over 24 atoms, and those with Pr, Nd or a noble gas.", "properties": {"valence offset": {"bar": "missed, with a mean error in a change of 0.92 eV, against a bar of 0.35 and 1.76 for predicting no change", "least_change_taken_as_resolved": "0.95 eV"}, "conduction offset": {"bar": "missed, with a mean error in a change of 0.70 eV, against a bar of 0.35 and 1.42 for predicting no change", "least_change_taken_as_resolved": "0.95 eV"}}}, "known_limit": "Our DFT code often warns that a k-mesh, which is shifted off Γ, lacks the crystal's symmetry. For 107 bulk crystals with that warning, the HSE06 gaps were within 0.1 eV of VASP's. Its effect on the slabs is untested.", "warnings": ["Nothing tests how far the two crystals would react in time, or whether this interface could be grown. Other faces, endings or oxygen contents can give very different values."], "caution": "Some of these results are doubtful; see the notes after them.", "substrate": {"formula": "GeSe", "space_group": "Pnma", "lattice_lengths_A": [10.904, 3.785, 4.571], "face": "(001)", "cells_in_the_ending": 1, "outer_planes_before_relaxing": "Ge, Se₂ at 1.8 Å, Ge at 2.3 Å", "on_the_relaxed_bare_face": "each element's outermost atom lies at a depth of 0.0 Å for Ge and 1.2 Å for Se", "hse06_gap_eV": 1.33, "r2scan_rvv10_gap_without_spin_orbit_coupling_eV": 1.04, "spin_orbit_coupling_included": true, "bare_ionisation_energy_eV": 4.86, "bare_electron_affinity_eV": 3.53}, "film": {"formula": "CuAlS2", "space_group": "I-42d", "lattice_lengths_A": [5.277, 5.277, 10.446], "face": "(110)", "cells_in_the_ending": 1, "outer_planes_before_relaxing": "CuAlS₂, CuAlS₂ at 1.9 Å", "on_the_relaxed_bare_face": "each element's outermost atom lies at a depth of 0.0 Å for S, 0.8 Å for Cu and 0.9 Å for Al", "note": "The lattice lengths are the unstrained crystal's, and the bare levels the strained film's.", "hse06_gap_eV": 3.14, "r2scan_rvv10_gap_without_spin_orbit_coupling_eV": 2.24, "spin_orbit_coupling_included": true, "bare_ionisation_energy_eV": 6.5, "bare_electron_affinity_eV": 3.36}, "fit": "2 cells of CuAlS₂(110) on 2 of GeSe(001), with [1-10] along [010], in 82.6 Å² and 160 atoms; the film is strained by +4.4% and +1.4% in the plane and −2.6% along its normal", "values": {"valence_offset_eV": -0.72, "conduction_offset_eV": 1.08, "work_of_separation_J_per_m2": 0.43, "shortest_distance_across_A": 2.42, "interface_dipole_eV": 0.91, "alignment": "straddling (type I), with the lower conduction edge in GeSe and the higher valence edge in GeSe"}, "standard_errors": {}, "definitions": {"valence_offset_eV": "The film's valence edge less the substrate's.", "conduction_offset_eV": "The film's conduction edge less the substrate's.", "work_of_separation_J_per_m2": "The energy to part the interface into two relaxed slabs, with the film still strained.", "shortest_distance_across_A": "The shortest distance between an atom of the substrate and one of the film.", "interface_dipole_eV": "How far joining raises the film's levels against the substrate's, from where a common vacuum level puts them."}, "search": ["the learned potential PET-MAD, with D3's dispersion, relaxed 32 placings, and has a work of separation of 0.42 J/m² for this one", "GeSe ends, before relaxing and in one cell of its face, in Ge, Se₂ at 1.8 Å, Ge at 2.3 Å", "CuAlS₂ ends, before relaxing and in one cell of its face, in CuAlS₂, CuAlS₂ at 1.9 Å"], "other_endings": [], "bonding": "shortest distance across 2.42 Å (Cu–Ge, the film's atom first); contacts within 1.17 times their covalent radii and 0.7 Å of both atoms' shortest: Cu–Ge 1.2 per nm² at 2.42 Å, Al–Ge 1.2 per nm² at 2.62 Å", "structure": {"cell_A": [[7.571, 0.0, 0.0], [0.0, 10.904, 0.0], [0.0, 0.0, 56.0]], "symbols": "Ge Se Se Ge Ge Se Se Ge Ge Se Se Ge Ge Se Se Ge Ge Se Se Ge Ge Se Se Ge Ge Se Se Ge Ge Se Se Ge Ge Se Se Ge Ge Se Se Ge Ge Se Se Ge Ge Se Se Ge Ge Se Se Ge Ge Se Se Ge Ge Se Se Ge Ge Se Se Ge Ge Se Se Ge Ge Se Se Ge Ge Se Se Ge Ge Se Se Ge S Cu Al S S Cu Al S S Cu Al S S Cu Al S S Cu Al S S Cu Al S S Cu Al S S Cu Al S S Cu Al S S Cu Al S S Cu Al S S Cu Al S S Cu Al S S Cu Al S S Cu Al S S Cu Al S S Cu Al S S Cu Al S S Cu Al S S Cu Al S", "substrate_atoms": 80, "positions_from_the_learned_potential_A": [[2.84, 0.51, 7.15], [0.95, 1.53, 8.51], [2.84, 9.2, 8.43], [0.94, 4.1, 8.97], [0.94, 9.58, 10.11], [2.84, 3.81, 10.64], [0.95, 7.09, 10.72], [2.84, 1.29, 11.29], [2.84, 6.82, 12.42], [0.95, 1.61, 12.98], [2.84, 9.29, 13.08], [0.95, 4.11, 13.56], [0.95, 9.56, 14.79], [2.84, 3.84, 15.27], [0.95, 7.06, 15.37], [2.84, 1.34, 15.85], [2.84, 6.8, 17.07], [0.95, 1.61, 17.55], [2.84, 9.29, 17.65], [0.95, 4.11, 18.13], [0.95, 9.56, 19.36], [2.84, 3.84, 19.84], [0.95, 7.06, 19.94], [2.84, 1.34, 20.42], [2.84, 6.8, 21.64], [0.95, 1.61, 22.12], [2.84, 9.29, 22.23], [0.95, 4.11, 22.7], [0.95, 9.56, 23.93], [2.84, 3.84, 24.41], [0.95, 7.07, 24.47], [2.84, 1.35, 25.09], [2.84, 6.75, 26.15], [0.96, 1.61, 26.81], [2.84, 9.27, 26.85], [0.94, 4.11, 27.34], [0.95, 9.54, 28.53], [2.86, 3.78, 29.08], [0.93, 6.95, 28.83], [2.84, 6.04, 30.07], [6.62, 0.51, 7.15], [4.73, 1.53, 8.51], [6.62, 9.2, 8.43], [4.73, 4.1, 8.97], [4.73, 9.58, 10.11], [6.62, 3.81, 10.64], [4.73, 7.09, 10.72], [6.62, 1.29, 11.29], [6.63, 6.82, 12.42], [4.73, 1.61, 12.98], [6.62, 9.29, 13.08], [4.73, 4.11, 13.56], [4.73, 9.56, 14.79], [6.62, 3.84, 15.27], [4.73, 7.06, 15.37], [6.62, 1.34, 15.85], [6.62, 6.8, 17.07], [4.73, 1.61, 17.55], [6.62, 9.29, 17.65], [4.73, 4.11, 18.13], [4.73, 9.56, 19.36], [6.62, 3.84, 19.84], [4.73, 7.06, 19.94], [6.62, 1.34, 20.42], [6.62, 6.8, 21.64], [4.73, 1.61, 22.12], [6.62, 9.29, 22.23], [4.73, 4.11, 22.7], [4.73, 9.56, 23.93], [6.62, 3.84, 24.41], [4.74, 7.07, 24.47], [6.62, 1.35, 25.1], [6.63, 6.74, 26.14], [4.72, 1.61, 26.81], [6.63, 9.26, 26.87], [4.75, 4.11, 27.32], [4.73, 9.51, 28.56], [6.61, 3.75, 29.04], [4.76, 6.93, 28.8], [6.62, 5.99, 30.26], [2.85, 0.2, 48.85], [0.9, 4.73, 48.02], [4.88, 4.81, 47.93], [2.91, 5.71, 48.51], [0.9, 8.33, 46.81], [2.73, 1.34, 46.9], [2.81, 7.1, 46.76], [4.73, 8.35, 46.72], [2.83, 5.7, 44.93], [4.74, 4.38, 45.05], [0.99, 4.34, 44.95], [2.89, 0.2, 44.9], [4.78, 8.42, 43.14], [2.86, 7.1, 43.11], [2.86, 1.64, 43.12], [0.94, 8.43, 43.1], [2.83, 0.25, 41.32], [0.96, 4.38, 41.31], [4.76, 4.36, 41.3], [2.89, 5.69, 41.28], [1.0, 8.42, 39.51], [2.86, 1.65, 39.48], [2.86, 7.09, 39.49], [4.72, 8.43, 39.47], [2.83, 5.7, 37.69], [4.75, 4.38, 37.67], [0.97, 4.36, 37.66], [2.89, 0.24, 37.64], [4.78, 8.41, 35.88], [2.85, 7.11, 35.84], [2.88, 1.61, 35.83], [0.94, 8.44, 35.84], [2.86, 0.2, 34.05], [0.87, 4.16, 33.92], [4.69, 4.4, 34.07], [2.8, 5.66, 34.03], [1.0, 8.4, 32.22], [6.58, 7.2, 32.4], [2.93, 7.22, 32.37], [4.72, 8.44, 32.08], [6.63, 5.65, 48.85], [4.69, 10.19, 48.02], [1.09, 10.26, 47.93], [6.7, 0.25, 48.51], [4.68, 2.87, 46.81], [6.51, 6.79, 46.9], [6.6, 1.65, 46.76], [0.95, 2.9, 46.72], [6.62, 0.25, 44.93], [0.95, 9.83, 45.05], [4.77, 9.79, 44.95], [6.68, 5.65, 44.9], [1.0, 2.96, 43.14], [6.64, 1.65, 43.11], [6.65, 7.09, 43.12], [4.72, 2.98, 43.1], [6.61, 5.7, 41.32], [4.75, 9.83, 41.31], [0.97, 9.82, 41.3], [6.68, 0.24, 41.28], [4.78, 2.96, 39.51], [6.64, 7.1, 39.48], [6.65, 1.64, 39.49], [0.94, 2.98, 39.47], [6.61, 0.25, 37.69], [0.96, 9.83, 37.67], [4.76, 9.82, 37.66], [6.68, 5.69, 37.64], [1.01, 2.94, 35.89], [6.64, 1.64, 35.71], [6.66, 7.09, 35.85], [4.73, 2.96, 35.86], [6.62, 5.66, 34.09], [4.7, 9.69, 33.95], [0.98, 9.79, 33.99], [6.64, 0.16, 33.94], [4.84, 3.04, 32.28], [2.85, 2.05, 32.76], [6.81, 2.13, 32.9], [1.0, 2.99, 31.98]], "relaxed_positions_A": [[2.84, 0.51, 7.15], [0.95, 1.53, 8.51], [2.84, 9.2, 8.43], [0.94, 4.1, 8.97], [0.94, 9.58, 10.11], [2.84, 3.81, 10.64], [0.95, 7.09, 10.72], [2.84, 1.29, 11.29], [2.84, 6.82, 12.42], [0.95, 1.61, 12.98], [2.84, 9.29, 13.08], [0.95, 4.11, 13.56], [0.95, 9.56, 14.79], [2.84, 3.84, 15.27], [0.95, 7.06, 15.37], [2.84, 1.34, 15.85], [2.84, 6.8, 17.07], [0.95, 1.61, 17.55], [2.84, 9.29, 17.65], [0.95, 4.11, 18.13], [0.95, 9.56, 19.36], [2.84, 3.84, 19.84], [0.95, 7.06, 19.94], [2.84, 1.34, 20.42], [2.84, 6.8, 21.64], [0.95, 1.61, 22.12], [2.84, 9.29, 22.23], [0.95, 4.11, 22.7], [0.95, 9.56, 23.93], [2.84, 3.84, 24.41], [0.95, 7.07, 24.48], [2.84, 1.36, 25.08], [2.84, 6.75, 26.17], [0.96, 1.63, 26.81], [2.85, 9.29, 26.83], [0.93, 4.13, 27.34], [0.96, 9.53, 28.53], [2.86, 3.78, 29.07], [0.93, 6.93, 28.8], [2.85, 6.03, 30.07], [6.62, 0.51, 7.15], [4.73, 1.53, 8.51], [6.62, 9.2, 8.43], [4.73, 4.1, 8.97], [4.73, 9.58, 10.11], [6.62, 3.81, 10.64], [4.73, 7.09, 10.72], [6.62, 1.29, 11.29], [6.63, 6.82, 12.42], [4.73, 1.61, 12.98], [6.62, 9.29, 13.08], [4.73, 4.11, 13.56], [4.73, 9.56, 14.79], [6.62, 3.84, 15.27], [4.73, 7.06, 15.37], [6.62, 1.34, 15.85], [6.62, 6.8, 17.07], [4.73, 1.61, 17.55], [6.62, 9.29, 17.65], [4.73, 4.11, 18.13], [4.73, 9.56, 19.36], [6.62, 3.84, 19.84], [4.73, 7.06, 19.94], [6.62, 1.34, 20.42], [6.62, 6.8, 21.64], [4.73, 1.61, 22.12], [6.62, 9.29, 22.23], [4.73, 4.11, 22.7], [4.73, 9.56, 23.93], [6.62, 3.84, 24.41], [4.73, 7.07, 24.49], [6.62, 1.36, 25.11], [6.63, 6.74, 26.15], [4.72, 1.64, 26.81], [6.63, 9.28, 26.84], [4.75, 4.15, 27.31], [4.73, 9.49, 28.57], [6.61, 3.74, 29.02], [4.77, 6.91, 28.78], [6.63, 5.98, 30.28], [2.85, 0.2, 48.86], [0.91, 4.74, 48.03], [4.88, 4.81, 47.93], [2.92, 5.71, 48.52], [0.9, 8.33, 46.82], [2.73, 1.34, 46.91], [2.82, 7.1, 46.77], [4.74, 8.36, 46.73], [2.83, 5.7, 44.94], [4.74, 4.38, 45.06], [0.99, 4.34, 44.96], [2.9, 0.21, 44.91], [4.79, 8.42, 43.15], [2.86, 7.11, 43.12], [2.87, 1.64, 43.13], [0.94, 8.43, 43.11], [2.83, 0.26, 41.33], [0.97, 4.38, 41.31], [4.76, 4.37, 41.31], [2.89, 5.69, 41.29], [1.0, 8.42, 39.52], [2.86, 1.66, 39.48], [2.87, 7.09, 39.5], [4.73, 8.43, 39.47], [2.83, 5.71, 37.7], [4.75, 4.38, 37.68], [0.98, 4.37, 37.67], [2.89, 0.24, 37.65], [4.79, 8.42, 35.88], [2.85, 7.12, 35.85], [2.87, 1.61, 35.84], [0.94, 8.45, 35.83], [2.85, 0.23, 34.03], [0.9, 4.2, 33.92], [4.7, 4.4, 34.06], [2.81, 5.67, 34.04], [0.99, 8.41, 32.21], [6.56, 7.19, 32.38], [2.92, 7.23, 32.39], [4.72, 8.46, 32.07], [6.64, 5.65, 48.86], [4.69, 10.19, 48.03], [1.1, 10.27, 47.93], [6.7, 0.26, 48.52], [4.68, 2.88, 46.82], [6.52, 6.8, 46.91], [6.6, 1.65, 46.77], [0.95, 2.9, 46.73], [6.62, 0.25, 44.94], [0.96, 9.83, 45.06], [4.78, 9.79, 44.96], [6.68, 5.66, 44.91], [1.0, 2.97, 43.15], [6.64, 1.66, 43.12], [6.65, 7.09, 43.13], [4.73, 2.98, 43.11], [6.62, 5.71, 41.33], [4.75, 9.84, 41.31], [0.98, 9.82, 41.31], [6.68, 0.24, 41.29], [4.79, 2.97, 39.52], [6.64, 7.11, 39.48], [6.65, 1.64, 39.5], [0.94, 2.98, 39.47], [6.62, 0.26, 37.7], [0.97, 9.84, 37.68], [4.76, 9.82, 37.67], [6.68, 5.69, 37.65], [1.01, 2.95, 35.89], [6.63, 1.63, 35.75], [6.65, 7.1, 35.86], [4.72, 2.97, 35.85], [6.61, 5.66, 34.09], [4.7, 9.73, 33.95], [0.98, 9.79, 33.98], [6.65, 0.18, 33.95], [4.83, 3.05, 32.26], [2.82, 2.06, 32.71], [6.79, 2.14, 32.87], [0.98, 3.04, 31.96]], "largest_force_eV_per_A": 0.022}, "notes_on_the_results": {"warnings": ["In the slab of CuAlS₂, the elements' potentials have shifted from the bulk's by amounts that differ by 0.27 eV, and their mean places its edges.", "The calculated cell of GeSe differs in shape from its measured one by over 5%, so the fit and the strains may not be the real crystal's."]}, "run_times": ["structure search with the learned potential PET-MAD and D3 (160 atoms): 332 s on 16 vCPUs (AMD EPYC).", "r²SCAN+rVV10 potentials and edges of a bulk crystal in our DFT code, 2 runs (8 atoms): 6 to 7 s each on 16 vCPUs (AMD EPYC).", "HSE06 band edges of a bulk crystal in our DFT code, 2 runs (8 atoms): 10 to 15 s each on 16 vCPUs (AMD EPYC).", "r²SCAN+rVV10 relaxation of a slab in our DFT code, 3 runs (80 to 160 atoms): 60 to 442 s each on 16 vCPUs (AMD EPYC).", "r²SCAN+rVV10 single point of a slab in our DFT code, 3 runs (80 to 160 atoms): 29 to 283 s each on 16 vCPUs (AMD EPYC, Intel Xeon)."]}